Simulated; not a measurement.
{"formula": "GaSb", "space_group": "F-43m", "property": "the electronic and static permittivities, Born charges and optical vibrations at Γ", "method": {"name": "the dielectric response, starting from the crystal as relaxed in r²SCAN+D3", "program": "our DFT code", "run_in": "r²SCAN+D3", "as_run": ["Our DFT code calculated the response to a field and the vibrations at Γ by perturbation theory in r²SCAN+D3, for the relaxed crystal. The k-mesh may be coarse for the vibrations. It wasn't refined further, since a small error in their forces would change the static permittivity by under 4%."], "by_quantity": ["birefringence: r²SCAN+D3, of the electrons alone, at long wavelengths; in size", "refractive index: r²SCAN+D3, of the electrons alone, at long wavelengths"], "in_general": "Perturbation theory gives the electronic permittivity and, except in most magnets, the Born charges. Where it can't take the ground state's functional, another stands in. Harmonic vibrations give the ions' part. Against measurements, r²SCAN's electronic permittivity was typically 5% off (HSE06's 2%), at worst 31% high or 66% low, and the top frequency 3%. Across 120 crystals, r²SCAN's static permittivity was typically 4% off below 20, and 21% above. Our DFT code gives the electrons' response and force constants. A repeat uses VASP. Our own scripts take slopes where runs give only forces or Berry phases, impose symmetry and sum rules, find the modes, and apply Gonze and Lee's formulas.", "caveats": ["In our tests r²SCAN's ε∞ was 7% above measurement in GaAs, but 29% in Cu₂O, whose band edge has d states."]}, "caution": "Some of these results are doubtful; see the notes after them.", "structure": {"cell": {"a": 6.1}, "sites": [["Ga", "4a", 0, 0, 0], ["Sb", "4c", 0.25, 0.25, 0.25]], "relaxed_in": "r²SCAN+D3", "starting_structure": "a calculated one from the Materials Project"}, "values": {"electronic_permittivity": 15.1, "static_permittivity": 16.2, "refractive_index": 3.886, "birefringence": 0, "lowest_optical_vibration_at_Γ_in_cm⁻¹": 228, "highest_vibration_at_Γ_without_the_longitudinal_shift_in_cm⁻¹": 228, "highest_vibration_at_Γ_with_the_longitudinal_shift_in_cm⁻¹": 236}, "notes_on_the_results": {"notes": ["Our DFT code calculated the response to a field and the vibrations at Γ by perturbation theory in r²SCAN+D3, for the relaxed crystal. The k-mesh may be coarse for the vibrations. It wasn't refined further, since a small error in their forces would change the static permittivity by under 4%.", "Electronic permittivity ε∞, with the ions held: 15.10. Well below the gap and above the vibrations, the mean gives a refractive index of 3.886. In r²SCAN+D3, whose gaps are usually too narrow, the least direct gap is only 0.53 eV, so the index and the figures that follow from it may be too large. In our tests r²SCAN's ε∞ was 7% above measurement in GaAs, but 29% in Cu₂O, whose band edge has d states.", "Born charges in e, as means over directions: Ga +1.69, Sb −1.69.", "Static permittivity, with the ions free and the cell held: 16.2. The ions' part comes from the vibration at 228 cm⁻¹, whose kinetic energy is 64% Ga and 36% Sb.", "Optical vibrations at Γ, without the longitudinal shift, in cm⁻¹: 228* (×3). Those marked * are infrared-active. With the field that a long polar wave brings, the highest frequency in any direction is 236 cm⁻¹."], "on_the_method": {"caveats": ["In r²SCAN+D3, whose gaps are usually too narrow, the least direct gap is only 0.53 eV, so the index and the figures that follow from it may be too large."]}}, "run_times": {"this_calculation": ["Our DFT code, r²SCAN+D3 DFPT Γ-point phonons, permittivity and Born charges with their ground state (2 atoms, 9×9×9 k-mesh, 12×12×12 non-uniform k-mesh for the field's response in a reduced basis): 2.7 min on 4 vCPUs (Intel Xeon)."]}}